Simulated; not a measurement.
{"formula": "Ba5Ga6", "space_group": "P6_3/mcm", "property": "magnetic ground state among collinear orders", "method": {"name": "r²SCAN", "program": "dft", "known_error": "On metals with no moment on V to Ni or in an f shell in our tests, it told rightly whether a magnet has a net moment or is an antiferromagnet in 4 of 7, gave moments to 7 of 18 that have no magnetic order, and made weak magnets' moments several times too large. Its competing phases and elements may have used any of our builds. Put on one zero, their energies agreed within 0.13 meV per atom in nine of ten, but about one magnetic run in fifty ended in another state."}, "notes": ["The moments are spins alone, and a site's is that within a sphere whose radius is about 0.4 of its atom's shortest bond.", "A label such as Ba2 counts that element's sites, in the structure's order.", "The polarisation is averaged over about 0.1 eV."], "caution": "Some of these results are doubtful; see the notes after them.", "structure": {"cell": {"a": 7.801, "c": 14.425}, "sites": [["Ba", "4d", "1/3", "2/3", 0], ["Ba", "6g", 0.3499, 0, 0.25], ["Ga", "12k", 0.1986, 0, 0.5767]], "relaxed_in": "r²SCAN", "starting_structure": "a calculated one from the Materials Project"}, "values": {"magnetic_order": "ferromagnetic", "kind_of_order_is_decided_in_this_method": false, "net_moment_μB_per_formula_unit": 1.98, "magnetisation_T": 0.061, "site_moments_μB": {"Ba2": 0.12, "Ba1": 0.06}, "spin_polarisation_at_fermi_level_percent": 71, "list_of_orders": [{"order": "parallel spins", "energy_meV_per_magnetic_atom": 0}, {"order": "no moments", "energy_meV_per_magnetic_atom": 78}]}, "ground_state": {"method": "r²SCAN", "program": "dft", "energy_above_hull_meV_per_atom": 0}, "notes_on_the_results": {"notes": ["By their coarse meshes of k-points, the list's energies can be several meV off.", "The crystal's relaxation began in space group Pm with 22 atoms in the primitive cell, and ended within 0.03 Å of the higher symmetry of space group P6_3/mcm.", "The magnetic order is undecided, since a rougher run with opposed spins, which are slight within the atomic spheres, ended near or below parallel spins and wasn't followed up. The values are for the lowest of the other states. DFT often gives a metal weak moments that the real one lacks, so this one's may not be real.", "No state is clearly lower than this one, of those found from eight collinear starts. The list's distances and energies, per Ba, are from rougher runs with fewer k-points, on the structure relaxed from parallel spins. With the two compared states relaxed and with the full k-points, the best other state lies 74 meV per Ba higher. Most of the moment lies outside the spheres of the atoms that count as magnetic, so these energies aren't couplings between those atoms' spins. One rougher run, whose opposed spins are slight within the atomic spheres, ended 3.2 meV per Ba above parallel spins, and isn't counted among the other states. So parallel spins may lead by less or not at all.", "It isn't a half-metal: the minority spin has a gap of 0.20 eV, but the Fermi level lies 0.07 eV above it."]}}